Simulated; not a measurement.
{"series": "Core levels after adsorption of the dimethylaminosilanes on bare Cu(111)", "what_changes": "the number of amino groups", "about": "These values are gathered from the members' own records, and the series may have further members that aren't given here. A pair of members is compared in the methods that have both. The methods disagree on it if two put it in opposite orders, each by more than any stated margin, and it's otherwise too close to tell if one is within that margin. Signs are counted likewise. A percentage is null where the mean size is within the margin. Agreement between methods doesn't show that they're right.", "quantities": [{"quantity": "Si 2p3/2 binding energy from the Fermi level, in eV", "methods_and_checks": ["Plane-wave PAW DFT in VASP 6.6.1, as the difference of total energies with and without a core hole, corrected on a surface for the hole's periodic images. Each functional takes the same structure, which r²SCAN+rVV10 in our DFT code relaxed, mostly from a learned potential's proposal. Each element's binding energies are tied to one measured line, so the functionals' agreement on their size shows little, and it's their changes between members that test them. The runs have a frozen core, and on our test molecules r²SCAN's 2p shifts of Al, Si, P and S were on average 6 to 7% larger than all-electron PySCF's, by up to 0.6 eV, and some metals' were off by as large a share or more. A small shift whose initial- and final-state parts nearly cancel can be off by a larger one. A member with unlike atoms of an element gives the sort that its note names. Unless the quantity names an element, that atom can be of another element from one member to the next, as the one that binds comes first. Outside metals each face has its own zero, its vacuum level, so a change of binding energy between faces includes that of their potentials, and spectra wouldn't show it as it stands. Members can differ in their site and coverage, and their own records have the known errors."], "members": [{"member": "SiH4", "note": "2p3/2 of Si in SiH4, bonded to 4 H, and to 2 Cu of the surface; its sort is unchecked against measurements", "r²SCAN": 100.1, "RPBE": 100.13, "PBEsol": 100.12}, {"member": "SiH3(NMe2)", "note": "2p3/2 of Si in SiH3(NMe2), bonded to 3 H and N, and to 2 Cu of the surface; its sort is unchecked against measurements", "r²SCAN": 100.59, "RPBE": 100.59, "PBEsol": 100.58}, {"member": "SiH2(NMe2)2", "note": "2p3/2 of Si in SiH2(NMe2)2, bonded to 2 H and 2 N, and to 2 Cu of the surface; its sort is unchecked against measurements", "r²SCAN": 100.8, "RPBE": 100.8, "PBEsol": 100.75}, {"member": "SiH(NMe2)3", "note": "2p3/2 of Si in SiH(NMe2)3, bonded to H and 3 N; its sort is unchecked against measurements", "r²SCAN": 101.18, "RPBE": 101.15, "PBEsol": 101.03}], "agreement": {"margin": 0.1, "all methods": {"on_each_member's_sign": {"agree": 4, "disagree": 0}, "on_each_pair's_order": {"agree": 6, "disagree": 0}}, "RPBE against r²SCAN": {"on_each_member's_sign": {"agree": 4, "disagree": 0}, "on_each_pair's_order": {"agree": 6, "disagree": 0}, "mean_difference": 0.0, "mean_absolute_difference_as_percent_of_the_mean_size": 0.0, "mean_absolute_difference_in_changes_between_members_as_percent_of_their_mean_size": 5.2}, "PBEsol against r²SCAN": {"on_each_member's_sign": {"agree": 4, "disagree": 0}, "on_each_pair's_order": {"agree": 6, "disagree": 0}, "mean_difference": -0.0475, "mean_absolute_difference_as_percent_of_the_mean_size": 0.1, "mean_absolute_difference_in_changes_between_members_as_percent_of_their_mean_size": 15.9}}}, {"quantity": "shift of the named atom's line from the free molecule's, in eV", "methods_and_checks": ["Plane-wave PAW DFT in VASP 6.6.1, as the difference of total energies with and without a core hole, corrected on a surface for the hole's periodic images. Each functional takes the same structure, which r²SCAN+rVV10 in our DFT code relaxed, mostly from a learned potential's proposal. Each element's binding energies are tied to one measured line, so the functionals' agreement on their size shows little, and it's their changes between members that test them. The runs have a frozen core, and on our test molecules r²SCAN's 2p shifts of Al, Si, P and S were on average 6 to 7% larger than all-electron PySCF's, by up to 0.6 eV, and some metals' were off by as large a share or more. A small shift whose initial- and final-state parts nearly cancel can be off by a larger one. A member with unlike atoms of an element gives the sort that its note names. Unless the quantity names an element, that atom can be of another element from one member to the next, as the one that binds comes first. Outside metals each face has its own zero, its vacuum level, so a change of binding energy between faces includes that of their potentials, and spectra wouldn't show it as it stands. Members can differ in their site and coverage, and their own records have the known errors."], "members": [{"member": "SiH4", "note": "2p3/2 of Si in SiH4, bonded to 4 H, and to 2 Cu of the surface; counted from free SiH4's Si bonded to 4 H; its sort is unchecked against measurements", "r²SCAN": -2.14, "RPBE": -2.36, "PBEsol": -2.06}, {"member": "SiH3(NMe2)", "note": "2p3/2 of Si in SiH3(NMe2), bonded to 3 H and N, and to 2 Cu of the surface; counted from free SiH3(NMe2)'s Si bonded to 3 H and N; its sort is unchecked against measurements", "r²SCAN": -1.27, "RPBE": -1.45, "PBEsol": -1.18}, {"member": "SiH2(NMe2)2", "note": "2p3/2 of Si in SiH2(NMe2)2, bonded to 2 H and 2 N, and to 2 Cu of the surface; counted from free SiH2(NMe2)2's Si bonded to 2 H and 2 N; its sort is unchecked against measurements", "r²SCAN": -0.68, "RPBE": -0.85, "PBEsol": -0.6}, {"member": "SiH(NMe2)3", "note": "2p3/2 of Si in SiH(NMe2)3, bonded to H and 3 N; counted from free SiH(NMe2)3's Si bonded to H and 3 N; its sort is unchecked against measurements", "r²SCAN": -0.13, "RPBE": -0.31, "PBEsol": -0.13}], "agreement": {"margin": 0.1, "all methods": {"on_each_member's_sign": {"agree": 4, "disagree": 0}, "on_each_pair's_order": {"agree": 6, "disagree": 0}}, "RPBE against r²SCAN": {"on_each_member's_sign": {"agree": 4, "disagree": 0}, "on_each_pair's_order": {"agree": 6, "disagree": 0}, "mean_difference": -0.187, "mean_absolute_difference_as_percent_of_the_mean_size": 17.8, "mean_absolute_difference_in_changes_between_members_as_percent_of_their_mean_size": 2.3}, "PBEsol against r²SCAN": {"on_each_member's_sign": {"agree": 4, "disagree": 0}, "on_each_pair's_order": {"agree": 6, "disagree": 0}, "mean_difference": 0.0625, "mean_absolute_difference_as_percent_of_the_mean_size": 5.9, "mean_absolute_difference_in_changes_between_members_as_percent_of_their_mean_size": 4.1}}}, {"quantity": "shift from the substrate's own line, of a surface atom that the species has changed, in eV", "methods_and_checks": ["Plane-wave PAW DFT in VASP 6.6.1, as the difference of total energies with and without a core hole, corrected on a surface for the hole's periodic images. Each functional takes the same structure, which r²SCAN+rVV10 in our DFT code relaxed, mostly from a learned potential's proposal. Each element's binding energies are tied to one measured line, so the functionals' agreement on their size shows little, and it's their changes between members that test them. The runs have a frozen core, and on our test molecules r²SCAN's 2p shifts of Al, Si, P and S were on average 6 to 7% larger than all-electron PySCF's, by up to 0.6 eV, and some metals' were off by as large a share or more. A small shift whose initial- and final-state parts nearly cancel can be off by a larger one. A member with unlike atoms of an element gives the sort that its note names. Unless the quantity names an element, that atom can be of another element from one member to the next, as the one that binds comes first. Outside metals each face has its own zero, its vacuum level, so a change of binding energy between faces includes that of their potentials, and spectra wouldn't show it as it stands. Members can differ in their site and coverage, and their own records have the known errors."], "members": [{"member": "SiH4", "note": "2p3/2 of surface Cu bonded to H and 9 Cu, and to Si of the species; its sort is unchecked against measurements", "r²SCAN": 0.53, "RPBE": 0.52, "PBEsol": 0.54}, {"member": "SiH3(NMe2)", "note": "2p3/2 of surface Cu bonded to 9 Cu, and to N of the species; its sort is unchecked against measurements", "r²SCAN": -0.19, "RPBE": -0.19, "PBEsol": -0.19}, {"member": "SiH2(NMe2)2", "note": "2p3/2 of surface Cu bonded to 9 Cu, and to N of the species; its sort is unchecked against measurements", "r²SCAN": -0.22, "RPBE": -0.22, "PBEsol": -0.22}, {"member": "SiH(NMe2)3", "note": "2p3/2 of surface Cu bonded to H and 9 Cu; its sort is unchecked against measurements", "r²SCAN": -0.02, "RPBE": -0.03, "PBEsol": -0.02}], "agreement": {"margin": 0.1, "all methods": {"on_each_member's_sign": {"agree": 3, "disagree": 0, "too_close_to_tell": 1}, "on_each_pair's_order": {"agree": 5, "disagree": 0, "too_close_to_tell": 1}}, "RPBE against r²SCAN": {"on_each_member's_sign": {"agree": 3, "disagree": 0, "too_close_to_tell": 1}, "on_each_pair's_order": {"agree": 5, "disagree": 0, "too_close_to_tell": 1}, "mean_difference": -0.005, "mean_absolute_difference_as_percent_of_the_mean_size": 2.1, "mean_absolute_difference_in_changes_between_members_as_percent_of_their_mean_size": 1.7}, "PBEsol against r²SCAN": {"on_each_member's_sign": {"agree": 3, "disagree": 0, "too_close_to_tell": 1}, "on_each_pair's_order": {"agree": 5, "disagree": 0, "too_close_to_tell": 1}, "mean_difference": 0.0025, "mean_absolute_difference_as_percent_of_the_mean_size": 1.0, "mean_absolute_difference_in_changes_between_members_as_percent_of_their_mean_size": 1.2}}}, {"quantity": "N 1s binding energy from the Fermi level, in eV", "methods_and_checks": ["Plane-wave PAW DFT in VASP 6.6.1, as the difference of total energies with and without a core hole, corrected on a surface for the hole's periodic images. Each functional takes the same structure, which r²SCAN+rVV10 in our DFT code relaxed, mostly from a learned potential's proposal. Each element's binding energies are tied to one measured line, so the functionals' agreement on their size shows little, and it's their changes between members that test them. The runs have a frozen core, and on our test molecules r²SCAN's 2p shifts of Al, Si, P and S were on average 6 to 7% larger than all-electron PySCF's, by up to 0.6 eV, and some metals' were off by as large a share or more. A small shift whose initial- and final-state parts nearly cancel can be off by a larger one. A member with unlike atoms of an element gives the sort that its note names. Unless the quantity names an element, that atom can be of another element from one member to the next, as the one that binds comes first. Outside metals each face has its own zero, its vacuum level, so a change of binding energy between faces includes that of their potentials, and spectra wouldn't show it as it stands. Members can differ in their site and coverage, and their own records have the known errors."], "members": [{"member": "SiH3(NMe2)", "note": "1s of N in SiH3(NMe2), bonded to 2 C and Si, and to Cu of the surface; its sort is unchecked against measurements", "r²SCAN": 398.94, "RPBE": 398.98, "PBEsol": 399.07}, {"member": "SiH2(NMe2)2", "note": "1s of N in SiH2(NMe2)2, bonded to 2 C and Si, and to Cu of the surface; its sort is unchecked against measurements", "r²SCAN": 398.9, "RPBE": 398.94, "PBEsol": 399.02}, {"member": "SiH(NMe2)3", "note": "1s of N in SiH(NMe2)3, bonded to 2 C and Si; its own record has a doubt; its sort is unchecked against measurements. With a hole in every cell the work function is under 2 eV, so the species probably draws too many electrons.", "r²SCAN": 398.89, "RPBE": 398.92, "PBEsol": 398.95}], "agreement": {"margin": 0.1, "all methods": {"on_each_member's_sign": {"agree": 3, "disagree": 0}, "on_each_pair's_order": {"agree": 0, "disagree": 0, "too_close_to_tell": 3}}, "RPBE against r²SCAN": {"on_each_member's_sign": {"agree": 3, "disagree": 0}, "on_each_pair's_order": {"agree": 0, "disagree": 0, "too_close_to_tell": 3}, "mean_difference": 0.0367, "mean_absolute_difference_as_percent_of_the_mean_size": 0.0, "mean_absolute_difference_in_changes_between_members_as_percent_of_their_mean_size": null}, "PBEsol against r²SCAN": {"on_each_member's_sign": {"agree": 3, "disagree": 0}, "on_each_pair's_order": {"agree": 0, "disagree": 0, "too_close_to_tell": 3}, "mean_difference": 0.103, "mean_absolute_difference_as_percent_of_the_mean_size": 0.0, "mean_absolute_difference_in_changes_between_members_as_percent_of_their_mean_size": null}}}, {"quantity": "C 1s binding energy from the Fermi level, in eV", "methods_and_checks": ["Plane-wave PAW DFT in VASP 6.6.1, as the difference of total energies with and without a core hole, corrected on a surface for the hole's periodic images. Each functional takes the same structure, which r²SCAN+rVV10 in our DFT code relaxed, mostly from a learned potential's proposal. Each element's binding energies are tied to one measured line, so the functionals' agreement on their size shows little, and it's their changes between members that test them. The runs have a frozen core, and on our test molecules r²SCAN's 2p shifts of Al, Si, P and S were on average 6 to 7% larger than all-electron PySCF's, by up to 0.6 eV, and some metals' were off by as large a share or more. A small shift whose initial- and final-state parts nearly cancel can be off by a larger one. A member with unlike atoms of an element gives the sort that its note names. Unless the quantity names an element, that atom can be of another element from one member to the next, as the one that binds comes first. Outside metals each face has its own zero, its vacuum level, so a change of binding energy between faces includes that of their potentials, and spectra wouldn't show it as it stands. Members can differ in their site and coverage, and their own records have the known errors."], "members": [{"member": "SiH3(NMe2)", "note": "1s of C in SiH3(NMe2), bonded to 3 H and N; its sort is unchecked against measurements", "r²SCAN": 285.7, "RPBE": 285.69, "PBEsol": 285.6}, {"member": "SiH2(NMe2)2", "note": "1s of C in SiH2(NMe2)2, bonded to 3 H and N; its own record has a doubt; its sort is unchecked against measurements. With a hole in every cell the work function is under 2 eV, so the species probably draws too many electrons.", "r²SCAN": 285.96, "RPBE": 285.97, "PBEsol": 285.86}, {"member": "SiH(NMe2)3", "note": "1s of C in SiH(NMe2)3, bonded to 3 H and N; its sort is unchecked against measurements", "r²SCAN": 285.6, "RPBE": 285.61, "PBEsol": 285.49}], "agreement": {"margin": 0.1, "all methods": {"on_each_member's_sign": {"agree": 3, "disagree": 0}, "on_each_pair's_order": {"agree": 2, "disagree": 0, "too_close_to_tell": 1}}, "RPBE against r²SCAN": {"on_each_member's_sign": {"agree": 3, "disagree": 0}, "on_each_pair's_order": {"agree": 2, "disagree": 0, "too_close_to_tell": 1}, "mean_difference": 0.00333, "mean_absolute_difference_as_percent_of_the_mean_size": 0.0, "mean_absolute_difference_in_changes_between_members_as_percent_of_their_mean_size": 5.6}, "PBEsol against r²SCAN": {"on_each_member's_sign": {"agree": 3, "disagree": 0}, "on_each_pair's_order": {"agree": 2, "disagree": 0, "too_close_to_tell": 1}, "mean_difference": -0.103, "mean_absolute_difference_as_percent_of_the_mean_size": 0.0, "mean_absolute_difference_in_changes_between_members_as_percent_of_their_mean_size": 2.8}}}]}